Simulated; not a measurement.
{"formula": "Ca3Rh2Sb3", "space_group": "Cmcm", "property": "relaxed structure and formation energy", "method": {"name": "r²SCAN", "program": "dft", "known_error": "On compounds other than oxides and halides in our tests, it missed measured formation enthalpies by 0.06 eV per atom and volumes by 1.6% on average. Its competing phases and elements may have used any of our builds. Put on one zero, their energies agreed within 0.13 meV per atom in nine of ten, but about one magnetic run in fifty ended in another state."}, "notes": ["A learned potential took the relaxation's first steps, and DFT finished it. No distortion of lower symmetry was looked for, except any that an order of spins or orbitals brings, so the crystal may be unstable against one.", "The values with spin–orbit coupling rest on a further run, with no atom moved. All the others leave it out.", "The hull is built from a list of measured and predicted phases of these elements, in the same method. Most of those were relaxed by a learned potential and then loosely by DFT, which in a few left the potential's cell as it was.", "In our tests the cohesive energies of 22 transition metals missed by 0.4 eV per atom on average, and a compound carries its elements' errors in proportion.", "The states at the Fermi level are averaged over about 0.1 eV.", "A label such as Ca1 counts that element's sites, in the structure's order.", "The formation energy is relative to fcc Ca, fcc Rh and rhombohedral Sb.", "Our list of phases has no other structure of this formula, so none was compared."], "values": {"formation_energy_eV_per_atom": -0.951, "energy_above_hull_meV_per_atom": 33, "cohesive_energy_eV_per_atom": 4.05, "band_gap_eV": 0.0, "states_at_fermi_level_per_eV_per_atom": 0.44, "unenhanced_sommerfeld_coefficient_mJ_per_K2_per_mol_of_atoms": 1.05, "density_g_per_cm3": 6.02, "volume_Å3_per_atom": 23.83, "magnetic_order": "none", "formation_energy_with_spin_orbit_eV_per_atom": -0.948, "band_gap_with_spin_orbit_eV": 0.0, "states_at_fermi_level_with_spin_orbit_per_eV_per_atom": 0.45, "dimensions_of_bonding": 3, "is_polar": false, "nearest_neighbours_Å": {"Rh–Sb": 2.61, "Ca–Rh": 3.18, "Ca–Sb": 3.18}, "neighbours": {"Ca1": "5 Sb (2 at 3.18, 2 at 3.21 and 1 at 3.33 Å), 4 Rh at 3.31 Å and 6 Ca (2 at 3.73 and 4 at 3.95 Å)", "Ca2": "4 Rh (1 at 3.18, 2 at 3.29 and 1 at 3.46 Å), 7 Sb at 3.23 to 3.46 Å and 4 Ca (1 at 3.73, 1 at 3.76 and 2 at 3.95 Å)", "Rh": "4 Sb (2 at 2.61 and 2 at 2.71 Å) and 6 Ca at 3.18 to 3.46 Å", "Sb1": "2 Rh at 2.71 Å (114° apart) and 7 Ca (2 at 3.18, 4 at 3.23 and 1 at 3.33 Å)", "Sb2": "3 Rh (2 at 2.61 and 1 at 2.71 Å), 1 Sb at 3.13 Å and 6 Ca at 3.21 to 3.46 Å"}, "shortest_distances_of_other_pairs_Å": {"Rh–Rh": 3.88}, "lowest_mixture_of_other_formulas": [{"formula": "Ca4Rh7Sb6", "space_group": "Im-3m", "share_of_atoms": 0.607, "formation_energy_eV_per_atom": -0.829, "structure_is_from": "Alexandria"}, {"formula": "Ca16Sb11", "space_group": "P-42_1m", "share_of_atoms": 0.362, "formation_energy_eV_per_atom": -1.225, "structure_is_from": "Alexandria"}, {"formula": "Ca4Sb3", "space_group": "Pbam", "share_of_atoms": 0.031, "formation_energy_eV_per_atom": -1.208, "structure_is_by_analogy": true}], "energy_above_that_mixture_meV_per_atom": 33}, "structure": {"cell": {"a": 4.577, "b": 11.068, "c": 15.054}, "sites": [["Ca", "4c", 0, 0.1418, 0.25], ["Ca", "8f", 0, 0.4207, 0.1106], ["Rh", "8f", 0, 0.2922, 0.5991], ["Sb", "4c", 0, 0.8409, 0.25], ["Sb", "8f", 0, 0.1322, 0.0371]], "relaxed_in": "r²SCAN", "before_relaxation": {"source": "a calculated one from the Open Quantum Materials Database", "space_group": "Cmcm", "cell": {"a": 4.592, "b": 11.091, "c": 15.133}, "sites": [["Ca", "4c", 0, 0.142, 0.25], ["Ca", "8f", 0, 0.4215, 0.1108], ["Rh", "8f", 0, 0.2927, 0.6005], ["Sb", "4c", 0, 0.842, 0.25], ["Sb", "8f", 0, 0.1328, 0.0363]]}}, "notes_on_the_results": {"notes": ["The relaxed crystal is itself among the listed phases, one from OQMD.", "No lower state came from starting with parallel or opposed spins."]}, "run_times": {"relaxation_and_ground_state": ["The learned potential PET-MAD, first guess at the structure, which DFT may not use (16 atoms): 9 s on 4 vCPUs (Intel Xeon).", "r²SCAN single point, 2 runs (16 atoms): 12 s (96 k-points, light settings) and 29 s (30 k-points, spin-polarised) on 4 vCPUs (AMD EPYC).", "r²SCAN single point, 8 runs: from 14 s (16 atoms, 96 k-points, spin-polarised, light settings) to 27 s (32 atoms, 48 k-points, spin-polarised, light settings) on 16 vCPUs (AMD EPYC), summing to 2.6 min.", "r²SCAN relaxation (16 atoms, 120 k-points, 6 steps): 23 s on 16 vCPUs (AMD EPYC).", "r²SCAN single point with band energies (16 atoms, 180 k-points, bands at 150 k-points): 30 s on 16 vCPUs (AMD EPYC).", "r²SCAN single point with density of states (16 atoms, 54 k-points, 432-point k-mesh for the density of states): 19 s on 16 vCPUs (AMD EPYC).", "r²SCAN+SOC single point with density of states (16 atoms, 54 k-points, 432-point k-mesh for the density of states): 77 s on 16 vCPUs (AMD EPYC).", "Together these used 85 vCPU-minutes."]}}